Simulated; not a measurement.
{"material": "amorphous SiO₂/largely crystalline HfO₂ with an oxide layer of 75% Lu and 25% Sc", "family": "dipole layers between amorphous silica and largely crystalline hafnia", "design": {"dopant": "Sc", "codopant": "Lu", "share": 75}, "added_cations_1e14_per_cm2": {"Lu": 5.44, "Sc": 1.81}, "method": "Learned potentials made this structure. NEP89 quenched the two films, and PET-MAD relaxed them, and then, with every mass set to 25 u, melted the middle of the stack at 5000 K, held it at 3200 K for 4.5 ps, cooled it to 1400 K in 9 ps and then to 100 K, and relaxed it. r²SCAN at 500 eV (PAW, Γ point, dipole correction) then relaxed it for up to 12 steps, towards 0.12 eV/Å. Atoms tagged 0 stayed where the potentials put them, and those tagged 2 moved as one body. The undoped stacks' and crystalline oxides' values were calculated beforehand in the DFT code, with the same PAW files. A threshold shift is the vacuum step of a blank, which is the same stack with a layer of HfO₂, less this stack's.", "check_against_measurements": "This method missed its check: for six elements, differences between mean shifts were 0.32 V off, where 0.25 was allowed and predicting no change gives 0.44. That supports a large change's direction, and not its size. The other quantities are unchecked. No measured shift was compared for Lu. Measured with Sc alone, in other stacks: −0.05 V for a whole film of its oxide, with fixed charge taken out (Adachi et al., ECS Transactions 11(4), 157, 2007).", "limits": "There is no silicon channel, gate metal or fixed charge, and the layer was put at the interface by hand. The potentials have no explicit long-range electrostatics. PET-MAD's energies favour large dipoles more than r²SCAN's do, so it probably exaggerates differences between layers. The slab's free faces can set its gap. The melt's height is fixed by an assumed volume for each oxide, which the added thickness mostly repeats.", "note": "This is one small glass. Its step scatters from glass to glass by 0.6 to 1.2 V, depending on the layer, so only the mean of many is a prediction. A state's shares are as the DFT code divides it among the atoms, and another division would give other shares.", "zero_of_the_shifts": "The blank only adds HfO₂ to HfO₂, which should shift nothing, yet its vacuum step lies 0.26 ± 0.05 V from that of the stack with no layer, for an unknown cause. So the zero of these shifts is unsure by about that much, and those from the blank were mostly more negative than the measured ones. This layer's mean shift is negative from the blank and positive from the stack with no layer, so the calculation doesn't show which way it moves a threshold.", "threshold_shift_of_all_cells_V": {"mean": -0.256, "standard_error": 0.078, "cells": 124, "mean_from_the_stack_with_no_layer": 0.012}, "r2SCAN": {"vacuum_step_hafnia_less_silica_eV": -1.435, "slab_gap_eV": 4.129, "highest_filled_state_shares": {"Si": 0.03, "O": 0.92, "Hf": 0.01, "Lu": 0.04, "Sc": 0.0}, "lowest_empty_state_shares": {"Si": 0.0, "O": 0.4, "Hf": 0.59, "Lu": 0.01, "Sc": 0.0}, "threshold_shift_V": -0.181, "largest_force_left_eV_per_angstrom": 0.11, "dopants": {"Lu": {"effective_coordination_number": 5.04, "oxygen_bond_angstrom": 2.215, "share_of_its_oxygens_on_Si": 0.55, "share_of_its_oxygens_on_Hf": 0.79}, "Sc": {"effective_coordination_number": 3.84, "oxygen_bond_angstrom": 2.015, "share_of_its_oxygens_on_Si": 0.43, "share_of_its_oxygens_on_Hf": 0.57}}, "Si_O_Si_bridges": 37, "oxygens_on_one_Si": 22, "O_O_bonds": 0}, "structure_from_the_learned_potentials": {"cell_angstrom": [10.5, 10.5, 29.0], "elements": "Si O Si O O O O O O Si O O O O Si Si O Si O Si O O O O Si O Si Si O O Si O O Si Si Si O O O Si O Si O O O Si Si Si Si O O O O O O O O O O O Si Si O O Si O O Si O O O O Hf O O O O O O O O O O O Hf Hf Hf O Hf O O O O O Hf Hf O O Hf O Hf O O O Hf O O O O Hf Hf O O Hf O O O O Hf Hf O O Hf Hf O O Hf O O Hf O O O Hf Hf O O O Hf O Hf O Hf O Lu Lu O O Lu O O O Sc O O Lu O O Lu Sc O O O Lu", "tags": "11101010110010101110000110000110000010011010110111100110111000100001110011112122211211121222111221212222121122212221211121121112211112211221222211111111111111111111", "positions_angstrom": [[1.989, 0.61, 16.232], [10.494, 0.952, 10.485], [1.426, 8.649, 12.978], [9.895, 1.526, 6.277], [7.521, 4.752, 17.271], [2.95, 8.216, 5.554], [3.13, 0.773, 15.082], [3.954, 6.67, 8.979], [8.443, 4.12, 12.159], [7.778, 3.734, 16.041], [7.539, 0.433, 5.508], [5.524, 9.154, 5.479], [1.357, 7.285, 12.051], [8.316, 4.594, 7.92], [6.211, 9.622, 10.913], [4.426, 3.384, 8.802], [1.091, 2.136, 12.964], [6.978, 5.294, 8.635], [1.985, 2.577, 10.526], [0.412, 2.685, 6.82], [1.203, 8.597, 7.466], [1.874, 0.763, 8.444], [1.94, 2.366, 6.403], [7.381, 5.483, 10.171], [10.08, 6.68, 16.205], [10.326, 4.081, 6.255], [7.068, 9.426, 5.95], [8.041, 10.284, 8.549], [0.317, 2.795, 8.448], [6.359, 6.748, 8.089], [2.315, 2.776, 12.122], [9.375, 7.399, 7.5], [2.1, 6.208, 7.049], [9.219, 7.242, 5.882], [4.06, 9.236, 6.209], [2.875, 1.327, 7.254], [8.989, 1.168, 13.658], [3.12, 4.274, 8.474], [8.546, 5.795, 5.557], [8.359, 5.576, 11.47], [6.316, 9.308, 12.489], [1.636, 7.568, 6.276], [1.927, 10.036, 12.295], [5.764, 4.244, 8.449], [6.202, 2.19, 12.45], [5.008, 1.89, 11.453], [8.265, 1.59, 6.385], [5.124, 7.725, 8.644], [0.59, 6.818, 10.644], [4.69, 2.986, 10.343], [7.577, 10.106, 10.098], [0.289, 7.352, 5.35], [3.415, 0.221, 6.21], [9.894, 5.849, 10.996], [5.587, 8.427, 10.023], [9.588, 9.929, 8.214], [7.876, 6.778, 12.392], [5.111, 0.368, 10.879], [10.376, 9.122, 13.34], [7.849, 1.303, 7.964], [10.303, 8.498, 8.263], [2.657, 5.803, 8.523], [1.571, 6.001, 9.683], [7.112, 9.356, 7.582], [8.732, 4.411, 6.376], [4.313, 8.902, 7.76], [8.168, 8.371, 5.348], [1.019, 1.746, 9.492], [2.709, 8.392, 14.016], [0.058, 8.126, 9.829], [4.19, 2.051, 7.9], [7.878, 3.098, 5.884], [6.226, 9.356, 16.54], [4.599, 5.609, 19.964], [0.672, 6.059, 19.959], [9.595, 7.432, 17.633], [0.722, 4.231, 23.651], [4.117, 0.605, 20.047], [4.224, 4.232, 23.651], [0.723, 9.481, 23.651], [9.475, 1.822, 21.642], [6.423, 7.758, 15.259], [9.89, 3.727, 18.876], [7.724, 9.48, 23.651], [2.728, 8.034, 16.165], [3.351, 5.048, 17.4], [5.549, 7.471, 19.508], [4.225, 9.48, 23.651], [1.938, 7.731, 19.658], [5.974, 9.797, 21.831], [5.972, 1.824, 21.642], [9.475, 9.797, 21.831], [7.612, 5.724, 19.831], [5.626, 0.109, 14.999], [6.073, 4.453, 18.9], [2.473, 8.33, 23.222], [4.22, 7.04, 23.589], [7.021, 4.425, 14.766], [9.475, 3.08, 23.224], [3.882, 8.36, 19.686], [4.224, 5.665, 22.121], [7.726, 4.231, 23.652], [7.726, 7.038, 23.592], [4.225, 1.79, 23.598], [9.509, 5.682, 18.917], [2.474, 4.549, 21.833], [4.334, 8.861, 16.78], [0.614, 1.393, 15.83], [9.475, 4.544, 21.829], [5.974, 3.08, 23.225], [9.475, 8.329, 23.222], [7.862, 0.413, 19.998], [0.724, 7.038, 23.595], [4.225, 0.418, 22.126], [2.468, 7.076, 21.638], [2.417, 6.878, 17.84], [0.725, 1.79, 23.597], [7.335, 2.872, 19.318], [9.041, 1.078, 15.76], [0.076, 0.586, 12.426], [2.476, 1.828, 21.643], [7.189, 2.179, 15.932], [9.292, 1.985, 19.567], [2.474, 3.082, 23.226], [0.786, 1.402, 19.826], [2.704, 1.417, 17.484], [2.706, 2.03, 19.495], [5.975, 4.548, 21.833], [5.975, 7.073, 21.639], [5.973, 1.306, 19.523], [4.993, 3.925, 16.949], [4.728, 2.935, 19.328], [2.256, 3.818, 18.563], [7.725, 0.415, 22.124], [0.724, 5.667, 22.122], [8.953, 6.769, 15.112], [6.918, 8.64, 18.464], [7.724, 1.788, 23.593], [0.726, 0.417, 22.125], [0.501, 8.978, 19.457], [7.726, 5.664, 22.122], [9.477, 7.073, 21.64], [5.974, 8.33, 23.221], [2.475, 9.801, 21.834], [0.645, 3.317, 17.041], [4.868, 1.765, 16.21], [2.211, 4.24, 15.916], [3.864, 6.201, 15.527], [8.03, 8.171, 13.838], [8.3, 9.758, 16.108], [5.42, 6.28, 17.808], [1.009, 6.926, 15.419], [7.72, 2.91, 13.367], [1.556, 9.598, 16.56], [2.608, 4.252, 12.641], [9.086, 9.373, 18.473], [3.661, 1.789, 12.422], [5.813, 0.631, 17.668], [2.286, 5.522, 14.241], [5.993, 5.944, 15.871], [9.371, 1.001, 17.82], [10.337, 5.289, 17.025], [9.308, 3.266, 15.737], [4.195, 10.218, 13.482]]}, "structure_after_r2SCAN": {"cell_angstrom": [10.5, 10.5, 29.0], "elements": "Si O Si O O O O O O Si O O O O Si Si O Si O Si O O O O Si O Si Si O O Si O O Si Si Si O O O Si O Si O O O Si Si Si Si O O O O O O O O O O O Si Si O O Si O O Si O O O O Hf O O O O O O O O O O O Hf Hf Hf O Hf O O O O O Hf Hf O O Hf O Hf O O O Hf O O O O Hf Hf O O Hf O O O O Hf Hf O O Hf Hf O O Hf O O Hf O O O Hf Hf O O O Hf O Hf O Hf O Lu Lu O O Lu O O O Sc O O Lu O O Lu Sc O O O Lu", "tags": "11101010110010101110000110000110000010011010110111100110111000100001110011112122211211121222111221212222121122212221211121121112211112211221222211111111111111111111", "positions_angstrom": [[1.706, 0.448, 15.977], [10.414, 0.937, 10.405], [1.24, 8.549, 12.881], [9.895, 1.526, 6.277], [7.294, 4.586, 17.068], [2.95, 8.216, 5.554], [2.84, 0.568, 14.825], [3.954, 6.67, 8.979], [8.339, 4.17, 12.059], [7.498, 3.589, 15.821], [7.539, 0.433, 5.508], [5.524, 9.154, 5.479], [1.147, 7.126, 12.046], [8.316, 4.594, 7.92], [6.178, 9.591, 10.834], [4.426, 3.384, 8.802], [1.033, 2.031, 12.871], [6.953, 5.311, 8.568], [1.982, 2.504, 10.471], [0.412, 2.685, 6.82], [1.203, 8.597, 7.466], [1.874, 0.763, 8.444], [1.94, 2.366, 6.403], [7.262, 5.573, 10.103], [9.807, 6.55, 15.964], [10.326, 4.081, 6.255], [7.068, 9.426, 5.95], [8.041, 10.284, 8.549], [0.317, 2.795, 8.448], [6.325, 6.734, 7.954], [2.279, 2.662, 12.059], [9.375, 7.399, 7.5], [2.1, 6.208, 7.049], [9.219, 7.242, 5.882], [4.06, 9.236, 6.209], [2.875, 1.327, 7.254], [8.828, 1.058, 13.44], [3.12, 4.274, 8.474], [8.546, 5.795, 5.557], [8.313, 5.602, 11.33], [6.209, 9.254, 12.4], [1.636, 7.568, 6.276], [1.78, 9.884, 12.12], [5.764, 4.244, 8.449], [6.176, 2.063, 12.348], [4.966, 1.804, 11.38], [8.265, 1.59, 6.385], [5.124, 7.697, 8.588], [0.496, 6.735, 10.566], [4.664, 2.965, 10.337], [7.568, 10.109, 10.095], [0.289, 7.352, 5.35], [3.415, 0.221, 6.21], [9.825, 5.696, 10.731], [5.63, 8.364, 9.958], [9.588, 9.929, 8.214], [7.993, 6.894, 12.19], [5.041, 0.3, 10.746], [10.233, 9.075, 13.273], [7.849, 1.303, 7.964], [10.303, 8.498, 8.263], [2.657, 5.803, 8.523], [1.589, 5.996, 9.683], [7.112, 9.356, 7.582], [8.732, 4.411, 6.376], [4.313, 8.902, 7.76], [8.168, 8.371, 5.348], [0.985, 1.716, 9.459], [2.543, 8.262, 13.869], [0.025, 8.102, 9.824], [4.19, 2.051, 7.9], [7.878, 3.098, 5.884], [5.944, 9.205, 16.309], [4.272, 5.41, 19.643], [0.344, 5.859, 19.661], [9.337, 7.278, 17.407], [0.388, 4.009, 23.341], [3.8, 0.418, 19.74], [3.89, 4.01, 23.342], [0.389, 9.259, 23.342], [9.141, 1.6, 21.332], [6.128, 7.649, 14.988], [9.583, 3.54, 18.546], [7.39, 9.258, 23.341], [2.485, 7.901, 15.986], [3.093, 4.89, 17.141], [5.248, 7.288, 19.213], [3.891, 9.258, 23.342], [1.624, 7.531, 19.395], [5.64, 9.575, 21.522], [5.638, 1.602, 21.332], [9.141, 9.575, 21.521], [7.288, 5.538, 19.568], [5.352, -0.037, 14.786], [5.777, 4.258, 18.636], [2.139, 8.108, 22.912], [3.886, 6.818, 23.279], [6.739, 4.286, 14.555], [9.141, 2.858, 22.914], [3.574, 8.146, 19.442], [3.89, 5.443, 21.812], [7.392, 4.009, 23.342], [7.392, 6.816, 23.282], [3.891, 1.568, 23.289], [9.174, 5.487, 18.618], [2.14, 4.327, 21.523], [4.097, 8.657, 16.661], [0.325, 1.228, 15.585], [9.141, 4.322, 21.519], [5.64, 2.858, 22.915], [9.141, 8.107, 22.913], [7.547, 0.217, 19.7], [0.39, 6.816, 23.286], [3.891, 0.196, 21.816], [2.134, 6.854, 21.328], [2.124, 6.69, 17.588], [0.391, 1.568, 23.288], [7.033, 2.69, 19.062], [8.744, 0.918, 15.532], [-0.036, 0.52, 12.321], [2.142, 1.606, 21.334], [6.923, 2.031, 15.75], [8.989, 1.82, 19.268], [2.14, 2.86, 22.916], [0.474, 1.257, 19.499], [2.435, 1.28, 17.193], [2.406, 1.865, 19.197], [5.641, 4.326, 21.524], [5.641, 6.851, 21.33], [5.659, 1.125, 19.239], [4.733, 3.76, 16.691], [4.421, 2.753, 19.047], [1.965, 3.653, 18.265], [7.391, 0.193, 21.814], [0.39, 5.445, 21.812], [8.631, 6.631, 14.928], [6.649, 8.462, 18.206], [7.39, 1.566, 23.284], [0.392, 0.195, 21.815], [0.218, 8.823, 19.263], [7.392, 5.442, 21.812], [9.143, 6.851, 21.33], [5.64, 8.108, 22.912], [2.141, 9.579, 21.525], [0.391, 3.195, 16.724], [4.579, 1.629, 15.932], [1.944, 4.145, 15.631], [3.623, 6.091, 15.3], [7.858, 8.205, 13.734], [8.024, 9.578, 15.762], [5.16, 6.103, 17.529], [0.725, 6.847, 15.186], [7.678, 2.877, 13.21], [1.292, 9.445, 16.359], [2.595, 4.143, 12.524], [8.805, 9.198, 18.269], [3.617, 1.67, 12.352], [5.505, 0.476, 17.389], [2.064, 5.488, 13.985], [5.728, 5.834, 15.592], [9.056, 0.778, 17.556], [10.05, 5.139, 16.738], [9.013, 3.126, 15.398], [3.992, 10.041, 13.249]]}, "run_times": ["melt and quench of 2 cells with the learned potential PET-MAD, 64 runs (164 atoms): 2,024 to 5,140 s each on 4 vCPUs (AMD EPYC, Intel Xeon).", "r²SCAN relaxation, 128 runs (164 atoms): 130 to 1,020 s each on 16 vCPUs (AMD EPYC, Intel Xeon).", "HSE06 single point, 4 runs (164 atoms): 425 to 596 s each on 16 vCPUs (AMD EPYC)."]}